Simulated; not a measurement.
{"formula": "Sr2MgGe2O7", "space_group": "P-42_1m", "property": "point defect", "of": {"defect": "F on O's site", "site": ["O", "4e", 0.3615, 0.8615, 0.7261]}, "method": {"name": "r²SCAN supercell at one k-point, searched from several starting structures in PBEsol, corrected for its size, and set against HSE06's band edges", "program": "VASP 6.6.1, with our DFT code for the band edges and the permittivity, and pydefect 0.10.1 for the correction", "known_error": "Twenty donors' levels were 0.15 eV from measured ones on average, but the seven deeper than 0.1 eV were 0.4 off and the worst 1.4; formation energies were 0.5 eV off for Schottky and Frenkel pairs, nearly all in halides, and a like calculation of neutral oxygen vacancies was 0.8 eV off."}, "notes": ["The remaining notes are on the crystal's structure and ground state.", "The gap in r²SCAN is typically 20 to 30% too narrow, by our tests."], "caution": "Some of these results are doubtful; see the notes after them.", "structure": {"cell": {"a": 8.175, "c": 5.318}, "sites": [["Sr", "4e", 0.1652, 0.6652, 0.4917], ["Mg", "2a", 0, 0, 0], ["Ge", "4e", 0.3572, 0.8572, 0.0505], ["O", "2c", 0, 0.5, 0.817], ["O", "4e", 0.3615, 0.8615, 0.7261], ["O", "8f", 0.0816, 0.1783, 0.7949]], "relaxed_in": "r²SCAN", "starting_structure": "a calculated one from the Materials Project"}, "values": {"host_band_gap_eV": 5.49, "stable_charges": [1, -1], "transition_levels": [{"charges": "+1/-1", "above_valence_band_eV": 3.98, "below_conduction_band_eV": 1.52}], "formation_energy_with_fermi_level_at_valence_band_top_eV": {"+1": -2.29, "0": 1.86, "-1": 5.66}, "formation_energy_with_fermi_level_in_mid_gap_eV": 0.46, "growth_for_these_energies": {"favours_the_defect": "most", "chemical_potentials_from_elements_at_0_K_eV": {"F": -4.43, "O": -2.93}, "in_equilibrium_with": ["elemental Ge", "solid Mg₂GeO₄ from the Materials Project", "solid SrF₂ from the Materials Project", "solid SrMgGe₂O₆ (structure by analogy)"]}, "capture_of_a_carrier": {"charge_before": -1, "captures": "hole", "zero_phonon_line_eV": 3.8, "relaxation_energy_eV": 2.02, "mean_phonon_energy_meV": null, "huang_rhys_factor": null, "classical_barrier_to_nonradiative_capture_eV": null, "emission_peak_if_radiative_eV": 1.78, "emission_width_at_300_K_eV": 0.82}}, "ground_state": {"method": "r²SCAN", "program": "our DFT code", "energy_above_hull_meV_per_atom": 0, "magnetic_order": "none"}, "notes_on_the_results": {"notes": ["Charges from +1 to −1 were calculated, in a supercell of 48 atoms whose images lie 9.8 Å apart. There, at one mean-value k-point, away from Γ, VASP relaxed 13 defect structures with PBEsol, and then, with r²SCAN, the best at each charge that the defect held. A relaxation stops, often at its first step in the second functional, once it is predicted to gain under 4 meV more in the first or 8 meV in the second, and that gain is counted. One that runs out of steps may have up to 50 meV left. The size correction (after Kumagai and Oba) uses a static permittivity of 7.1 to 9.6 by axis. Of three sites it is on the one that is lowest at a charge of +1, by 0.04 and 0.96 eV in PBEsol. Its other charges were started only there, and on another site its levels may differ.", "Aligned by the mean electrostatic potential, HSE06's valence-band top lies 0.80 eV below r²SCAN's, and its conduction-band bottom 0.30 eV above r²SCAN's, whose gap is 4.39 eV with the supercell's settings. Unless it is said below, a deep level stays put while those edges move, so its depth changes by that edge's shift.", "The level (+1/−1) takes more than one electron at once (negative U), and there the charge 0 lies 0.18 eV higher.", "At a charge of +1, it has 1 Ge at 1.82 Å and 1 Sr at 2.67 Å, where O had 1 Ge at 1.73 Å and 1 Sr at 2.59 Å. At a charge of −1, it has 1 Mg at 2.09 Å and 2 Sr at 2.40 to 2.52 Å, where O had 1 Ge at 1.73 Å and 1 Sr at 2.59 Å (of which 1 Ge is now 2.73 Å away), and lies 1.8 Å off the site.", "At a charge of −1 the defect can capture a hole from the valence-band top, which frees 3.80 eV. The atoms then rearrange, by 13.1 amu^½ Å in mass-weighted distance, and give 2.02 eV to phonons, so the emission peaks at 1.78 eV. Of that relaxation, 0.48 eV is the correction for the cell's size, mostly for the ions' polarisation beyond it. The motion and its forces are only those within the cell. An atom moves by 1.5 Å or more, so that distance is too long if a like site lies nearer. By the forces that set off that motion, the phonons' mean energy is 38 meV, and so the Huang–Rhys factor is 53. That makes the band 0.65 eV wide at half its height in the cold, and 0.82 eV at 300 K. The two states' parabolas cross 0.39 eV up, which is the classical barrier to capture without light. Any error in HSE06's gap passes into these energies. This capture is at the level (0/−1), 3.80 eV above the valence-band top and 1.70 eV below the conduction-band bottom. That isn't among the levels above, since the state at a charge of 0 misses being stable by 0.18 eV where it comes nearest. In that state, with one unpaired electron and 91% of the atoms' spin on one Ge, two O and one F, it has 1 Ge at 2.17 Å and 3 Sr at 2.57 to 2.74 Å, where O had 1 Ge at 1.73 Å and 3 Sr at 2.59 to 2.75 Å, and lies 0.4 Å off the site. One pair of parabolas doesn't describe so long a move, so the phonons' energy, the Huang–Rhys factor and the barrier can't be trusted. The hole is taken from its band's edge, though by this method it first traps itself in this crystal, by 1.09 eV, which would lower the zero-phonon line by as much. In our tests in GaN, this method's emission peaks were 0.15 to 0.9 eV too low.", "F₂ and O₂ are taken as no richer than at 1000 K and 1 bar, and all else is at 0 K. With the Fermi level less than 2.29 eV above the valence-band top its energy is below zero, so it would form until it had pushed the Fermi level back.", "Only the nearest neighbours are listed, so longer bonds may be left out. HSE06 often makes so wide a gap too narrow, by a few tenths of an eV or, in the widest, by over 2 eV, so levels may lie further from one edge or both than is given, and one just inside the true gap may be missed. The edges' error also passes into the formation energies of charged states, and of those with a shallow or localised carrier."]}, "run_times": {"this_property": ["Our DFT code, r²SCAN single point (24 atoms, 24 k-points): 16 s on 4 vCPUs (AMD EPYC).", "Our DFT code, HSE06 single point with band energies (24 atoms, 16 k-points, bands at 2 k-points): 69 s on 16 vCPUs (AMD EPYC).", "Our DFT code, r²SCAN single point with band energies (24 atoms, 54 k-points, bands at 4 k-points): 33 s on 4 vCPUs (AMD EPYC).", "Our DFT code, r²SCAN DFPT Γ-point phonons, permittivity and Born charges with their ground state (24 atoms, 24 k-points, further k-points of its own for the field's response): 78 s on 16 vCPUs (AMD EPYC).", "pydefect, finite-size charge corrections, 13 runs: 2 to 3 s each on 4 vCPUs (AMD EPYC), summing to 31 s.", "Its runs, timed or not, include those on the perfect crystal, and any on an element, but not those behind its hull of competing phases."]}}